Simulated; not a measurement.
{"formula": "AuRhTeO6", "space_group": "P-31c", "property": "magnetic ground state among collinear orders", "method": {"name": "r²SCAN", "program": "dft", "known_error": "On insulators without a U in our tests, it told rightly whether a magnet has a net moment or is an antiferromagnet in 124 of 135, missed measured ordered moments by 0.4 μB on average, and gave an order to 9 of 22 that really have none. Its competing phases and elements may have used any of our builds. Put on one zero, their energies agreed within 0.13 meV per atom in nine of ten, but about one magnetic run in fifty ended in another state."}, "notes": ["The moments are spins alone, and a site's is that within a sphere whose radius is about 0.4 of its atom's shortest bond.", "The values with spin–orbit coupling rest on a further run, with no atom moved and the spins started along c. All the others leave it out."], "caution": "Some of these results are doubtful; see the notes after them.", "structure": {"cell": {"a": 5.184, "c": 9.21}, "sites": [["Au", "2b", 0, 0, 0], ["Rh", "2c", "1/3", "2/3", 0.25], ["Te", "2d", "2/3", "1/3", 0.25], ["O", "12i", 0.006, 0.3668, 0.633]], "relaxed_in": "r²SCAN", "starting_structure": "a calculated one from the Alexandria database"}, "values": {"magnetic_order": "antiferromagnetic", "kind_of_order_is_decided_in_this_method": false, "net_moment_μB_per_formula_unit": 0.0, "site_moments_μB": {"Au": [0.63, -0.63], "O": [0.09, -0.09]}, "with_spin_orbit": {"sizes_of_spin_moments_μB": {"Au": 0.6}}, "without_it_on_the_same_k_points": {"sizes_of_spin_moments_μB": {"Au": 0.62}}, "list_of_orders": [{"order": "the ground state's order (spins opposed in all of the Au–Au pairs at 4.63 Å and none at 5.18 Å)", "energy_meV_per_magnetic_atom": -68}, {"order": "spins opposed in none of the Au–Au pairs at 4.63 Å and 2/3 at 5.18 Å", "energy_meV_per_magnetic_atom": -22}, {"order": "spins opposed in all of the Au–Au pairs at 4.63 Å and 2/3 at 5.18 Å", "energy_meV_per_magnetic_atom": -14.5}, {"order": "parallel spins", "energy_meV_per_magnetic_atom": 0}]}, "ground_state": {"method": "r²SCAN", "program": "dft", "energy_above_hull_meV_per_atom": 105}, "notes_on_the_results": {"notes": ["By their coarse meshes of k-points, the list's energies can be several meV off.", "The magnetic order is undecided, since the states that were compared may fill their orbitals differently. The values are for the one that ends lowest. Spins are opposed in all of the Au–Au pairs at 4.60 Å and in none at 5.18 Å. The spins form alternating (001) layers, 4.6 Å apart.", "This is the lowest state found from 13 collinear starts. The list's distances and energies, per Au, are from rougher runs with fewer k-points, on the structure relaxed from parallel spins. With the two compared states relaxed and with the full k-points, this state lies 68 meV per Au below parallel spins. The list leaves out the state without moments, which lies at +21.", "The starting structure's symmetry leaves electrons in a partly filled degenerate level, which this order's lower symmetry splits. Parallel spins weren't found with it split alike, so the difference between the two isn't a coupling of spins alone.", "Without a U, the gap in r²SCAN of a compound with moments on an open d shell can be several times too narrow."]}}